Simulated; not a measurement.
{"series": "Exchange of hydroxide, oxide or water for H₃PO₄, to give As(III) with n × phosphate, at a net charge of 0", "what_changes": "the number of ligands, n", "about": "These values are gathered from the members' own records, and the series may have further members that aren't given here. A pair of members is compared in the methods that have both. The methods disagree on it if two put it in opposite orders, each by more than any stated margin, and it's otherwise too close to tell if one is within that margin. Signs are counted likewise. A percentage is null where the mean size is within the margin. Agreement between methods doesn't show that they're right.", "quantities": [{"quantity": "log₁₀ K of exchange, with 12 outer waters", "methods_and_checks": ["Single points in def2-TZVPD and SMD water, with any CCSD(T) in a local approximation (DLPNO) and near its basis limit, on B3LYP-D4's structures and vibrations of the lowest forms that a learned potential proposed, at 25 °C. Any CCSD(T) has ωB97M-V's outer waters. All methods share their arrangements, which scatter by about 6 kJ/mol a solute, so small differences between members may be chance. We found too few measured constants of this sort to check it. As a rough guide, this is the check of our binding constants. Against 553 binding constants that were measured, or follow from measured constants, ωB97M-V's values with 12 outer waters were 2.5 powers of ten off on average (50% of their mean size), with a mean error of +1.8."], "members": [{"member": "n = 1", "note": "[As(OH)₃] + H₃PO₄ ⇌ [As(H₂PO₄)(OH)₂] + H₂O. Its record lists a doubt.", "ωB97M-V": -2.6, "PBE0-D3(BJ)": -4.2, "r²SCAN-D4": -5.3, "CCSD(T)": -2.4}, {"member": "n = 2", "note": "[As(H₂PO₄)(OH)₂] + H₃PO₄ ⇌ [As(H₂PO₄)₂(OH)] + H₂O.", "ωB97M-V": -1.9, "PBE0-D3(BJ)": -1.8, "r²SCAN-D4": -2.3, "CCSD(T)": -2.6}], "agreement": {"margin": 0.5, "all methods": {"on_each_member's_sign": {"agree": 2, "disagree": 0}, "on_each_pair's_order": {"agree": 0, "disagree": 0, "too_close_to_tell": 1}}, "PBE0-D3(BJ) against ωB97M-V": {"on_each_member's_sign": {"agree": 2, "disagree": 0}, "on_each_pair's_order": {"agree": 1, "disagree": 0}, "mean_difference": -0.75, "mean_absolute_difference_as_percent_of_the_mean_size": 37.8, "mean_absolute_difference_in_changes_between_members_as_percent_of_their_mean_size": 242.9}, "r²SCAN-D4 against ωB97M-V": {"on_each_member's_sign": {"agree": 2, "disagree": 0}, "on_each_pair's_order": {"agree": 1, "disagree": 0}, "mean_difference": -1.55, "mean_absolute_difference_as_percent_of_the_mean_size": 68.9, "mean_absolute_difference_in_changes_between_members_as_percent_of_their_mean_size": 328.6}, "CCSD(T) against ωB97M-V": {"on_each_member's_sign": {"agree": 2, "disagree": 0}, "on_each_pair's_order": {"agree": 0, "disagree": 0, "too_close_to_tell": 1}, "mean_difference": -0.25, "mean_absolute_difference_as_percent_of_the_mean_size": 20.0, "mean_absolute_difference_in_changes_between_members_as_percent_of_their_mean_size": 128.6}}}, {"quantity": "log₁₀ K of exchange, with no outer waters", "methods_and_checks": ["Single points in def2-TZVPD and SMD water, with any CCSD(T) in a local approximation (DLPNO) and near its basis limit, on B3LYP-D4's structures and vibrations of the lowest forms that a learned potential proposed, at 25 °C. Each species' form was chosen by ωB97M-V, allowing for outer waters, and so needn't be its lowest without them, or in another method. We found too few measured constants of this sort to check it. As a rough guide, this is the check of our binding constants. Against 553 binding constants that were measured, or follow from measured constants, ωB97M-V's values with no outer waters were 9.3 powers of ten off on average (185% of their mean size), with a mean error of +9.3."], "members": [{"member": "n = 1", "note": "[As(OH)₃] + H₃PO₄ ⇌ [As(H₂PO₄)(OH)₂] + H₂O. Its record lists a doubt.", "ωB97M-V": 0.2, "PBE0-D3(BJ)": 0.3, "r²SCAN-D4": -0.2, "LC-ωPBE-D3(BJ)": 0.0, "CCSD(T)": 0.5}, {"member": "n = 2", "note": "[As(H₂PO₄)(OH)₂] + H₃PO₄ ⇌ [As(H₂PO₄)₂(OH)] + H₂O.", "ωB97M-V": 0.5, "PBE0-D3(BJ)": 0.9, "r²SCAN-D4": 0.1, "LC-ωPBE-D3(BJ)": 1.3, "CCSD(T)": -0.1}], "agreement": {"margin": 0.5, "all methods": {"on_each_member's_sign": {"agree": 0, "disagree": 0, "too_close_to_tell": 2}, "on_each_pair's_order": {"agree": 0, "disagree": 1}}, "PBE0-D3(BJ) against ωB97M-V": {"on_each_member's_sign": {"agree": 0, "disagree": 0, "too_close_to_tell": 2}, "on_each_pair's_order": {"agree": 0, "disagree": 0, "too_close_to_tell": 1}, "mean_difference": 0.25, "mean_absolute_difference_as_percent_of_the_mean_size": null, "mean_absolute_difference_in_changes_between_members_as_percent_of_their_mean_size": null}, "r²SCAN-D4 against ωB97M-V": {"on_each_member's_sign": {"agree": 0, "disagree": 0, "too_close_to_tell": 2}, "on_each_pair's_order": {"agree": 0, "disagree": 0, "too_close_to_tell": 1}, "mean_difference": -0.4, "mean_absolute_difference_as_percent_of_the_mean_size": null, "mean_absolute_difference_in_changes_between_members_as_percent_of_their_mean_size": null}, "LC-ωPBE-D3(BJ) against ωB97M-V": {"on_each_member's_sign": {"agree": 0, "disagree": 0, "too_close_to_tell": 2}, "on_each_pair's_order": {"agree": 0, "disagree": 0, "too_close_to_tell": 1}, "mean_difference": 0.3, "mean_absolute_difference_as_percent_of_the_mean_size": null, "mean_absolute_difference_in_changes_between_members_as_percent_of_their_mean_size": null}, "CCSD(T) against ωB97M-V": {"on_each_member's_sign": {"agree": 0, "disagree": 0, "too_close_to_tell": 2}, "on_each_pair's_order": {"agree": 0, "disagree": 0, "too_close_to_tell": 1}, "mean_difference": -0.15, "mean_absolute_difference_as_percent_of_the_mean_size": null, "mean_absolute_difference_in_changes_between_members_as_percent_of_their_mean_size": null}}}, {"quantity": "the product's shortest bond from the centre to that ligand, in Å", "methods_and_checks": ["B3LYP-D4 in C-PCM water, with no outer waters. Each species' form was chosen by ωB97M-V, allowing for outer waters, and so needn't be its lowest without them, or in another method."], "members": [{"member": "n = 1", "note": "In [As(H₂PO₄)(OH)₂].", "B3LYP-D4": 1.892}, {"member": "n = 2", "note": "In [As(H₂PO₄)₂(OH)].", "B3LYP-D4": 1.87}]}]}